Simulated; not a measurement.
{"formula": "CsNO2", "space_group": "P3_121", "property": "large polarons", "method": {"name": "r²SCAN, by Fröhlich's model and Feynman's solution of it, from the band masses, the Born charges and the vibrations at Γ", "program": "dft", "known_error": "In our tests on six simple semiconductors and halides, the electrons' coupling lay within 20% of the value that follows from measurements in five (listed by Devreese, arXiv:cond-mat/0004497) and was half of it in CuCl (whose measured phonon we took from memory), and holes, edges of d or f bands and compounds of Pb, Bi or Po weren't tested."}, "notes": ["Masses are in electron masses, at the polar phonons' energy from each band edge, and α is the Fröhlich coupling. The model leaves out short-range forces, which can trap a carrier whatever its α.", "The remaining notes are on the crystal's structure and ground state.", "The gap in r²SCAN is typically 20 to 30% too narrow, by our tests."], "caution": "Some of these results are doubtful; see the notes after them.", "structure": {"cell": {"a": 5.934, "c": 7.889}, "sites": [["Cs", "3a", 0.303, 0, "1/3"], ["N", "3b", 0.3166, 0, "5/6"], ["O", "6c", 0.1087, 0.4847, 0.0524]], "relaxed_in": "r²SCAN", "starting_structure": "a calculated one from the Materials Project"}, "values": {"electron_frohlich_coupling": 13.7, "electron_polaron_binding_meV": null, "electron_polaron_mass_m_e": null, "hole_frohlich_coupling": 15.6, "hole_polaron_binding_meV": null, "hole_polaron_mass_m_e": null, "mean_longitudinal_polar_phonon_meV": 22}, "ground_state": {"method": "r²SCAN", "program": "dft", "energy_above_hull_meV_per_atom": 0, "magnetic_order": "none"}, "notes_on_the_results": {"notes": ["ε∞ is 2.43 and ε₀ is 6.35, and 1/ε∞ − 1/ε₀, as a mean over directions, is 0.253. The longitudinal polar modes that screen most lie between 14 and 24 meV.", "Electrons, at L: the conductivity mass is 3.6, and α uses ⟨√m⟩² = 4.2. Summed over the polar modes, α is 13.72, and with a mean phonon of 22 meV the length √(ħ/2mω) is 6.4 Å. The polaron is bound by 503 meV, and its mass is 4700. With the band's anisotropy, the coupling is taken to add to the polaron's mass as α = 16.81 would in a round band. By direction and band, the masses run from about 1.8 to 11 or more, so one mass stands for them only roughly. The polaron's binding and mass count as no value, since so strongly coupled a carrier may well trap itself and hop, which a large polaron's model doesn't describe.", "Holes, at A: the conductivity mass is 5.2, and α uses ⟨√m⟩² = 5.3. Summed over the polar modes, α is 15.61, and with a mean phonon of 22 meV the length √(ħ/2mω) is 5.8 Å. The polaron is bound by 620 meV, and its mass is 5200. The polaron's binding and mass count as no value, since so strongly coupled a carrier may well trap itself and hop, which a large polaron's model doesn't describe."]}, "run_times": {"this_property": ["r²SCAN DFPT Γ-point phonons, permittivity and Born charges with their ground state (12 atoms, 100 k-points, further k-points of its own for the field's response): 17 s on 16 vCPUs (AMD EPYC).", "r²SCAN single point with band energies (12 atoms, 36 k-points, bands at 98 k-points): 13 s on 16 vCPUs (Intel Xeon).", "r²SCAN single point with band energies (12 atoms, 36 k-points, bands at 56 k-points): 31 s on 4 vCPUs (Intel Xeon).", "Together these used 10 vCPU-minutes."]}}